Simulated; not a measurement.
{"material": "amorphous SiO₂/largely crystalline HfO₂ with an oxide layer of 50% Al and 50% Hg", "family": "dipole layers between amorphous silica and largely crystalline hafnia", "design": {"dopant": "Hg", "codopant": "Al", "share": 50}, "added_cations_1e14_per_cm2": {"Al": 3.63, "Hg": 3.63}, "method": "Learned potentials made this structure. NEP89 quenched the two films, and PET-MAD relaxed them, and then, with every mass set to 25 u, melted the middle of the stack at 5000 K, held it at 3200 K for 4.5 ps, cooled it to 1400 K in 9 ps and then to 100 K, and relaxed it. r²SCAN at 500 eV (PAW, Γ point, dipole correction) then relaxed it for up to 12 steps, towards 0.12 eV/Å. Atoms tagged 0 stayed where the potentials put them, and those tagged 2 moved as one body. The undoped stacks' and crystalline oxides' values were calculated beforehand in the DFT code, with the same PAW files. A threshold shift is the vacuum step of a blank, which is the same stack with a layer of HfO₂, less this stack's.", "check_against_measurements": "This method missed its check: for six elements, differences between mean shifts were 0.32 V off, where 0.25 was allowed and predicting no change gives 0.44. That supports a large change's direction, and not its size. The other quantities are unchecked. Measured with Al alone, in other stacks: +40 mV for each 10¹⁴/cm² (Suarez-Segovia et al., IEEE Electron Device Letters), and +0.12 V for 0.56 nm of its oxide (Zheng et al., IEEE Transactions on Electron Devices, 2022). No measured shift was compared for Hg.", "limits": "There is no silicon channel, gate metal or fixed charge, and the layer was put at the interface by hand. The potentials have no explicit long-range electrostatics. PET-MAD's energies favour large dipoles more than r²SCAN's do, so it probably exaggerates differences between layers. The slab's free faces can set its gap. The melt's height is fixed by an assumed volume for each oxide, which the added thickness mostly repeats.", "note": "This is one small glass. Its step scatters from glass to glass by 0.6 to 1.2 V, depending on the layer, so only the mean of many is a prediction. A state's shares are as the DFT code divides it among the atoms, and another division would give other shares.", "zero_of_the_shifts": "The blank only adds HfO₂ to HfO₂, which should shift nothing, yet its vacuum step lies 0.26 ± 0.05 V from that of the stack with no layer, for an unknown cause. So the zero of these shifts is unsure by about that much, and those from the blank were mostly more negative than the measured ones.", "threshold_shift_of_all_cells_V": {"mean": -0.323, "standard_error": 0.075, "cells": 103, "mean_from_the_stack_with_no_layer": -0.052}, "r2SCAN": {"vacuum_step_hafnia_less_silica_eV": -0.095, "slab_gap_eV": 0.321, "highest_filled_state_shares": {"O": 0.96, "Si": 0.0, "Hf": 0.04, "Hg": 0.0, "Al": 0.0}, "lowest_empty_state_shares": {"O": 0.5, "Si": 0.01, "Hf": 0.02, "Hg": 0.46, "Al": 0.01}, "threshold_shift_V": -1.454, "largest_force_left_eV_per_angstrom": 0.137, "dopants": {"Al": {"effective_coordination_number": 4.16, "oxygen_bond_angstrom": 1.786, "share_of_its_oxygens_on_Si": 0.4, "share_of_its_oxygens_on_Hf": 0.6}, "Hg": {"effective_coordination_number": 2.76, "oxygen_bond_angstrom": 2.146, "share_of_its_oxygens_on_Si": 0.55, "share_of_its_oxygens_on_Hf": 0.64}}, "Si_O_Si_bridges": 41, "oxygens_on_one_Si": 14, "O_O_bonds": 0}, "structure_from_the_learned_potentials": {"cell_angstrom": [10.5, 10.5, 29.0], "elements": "O O Si O O O O O O O Si O O O Si Si O O Si Si O O Si Si O O Si O Si Si O Si Si Si Si Si O Si Si O Si O Si O O O O O Si O O O O O O Si O O O O O O O Si O O Si O O O O O Hf O O Hf O O O O O Hf Hf Hf O Hf O O O O Hf O O O Hf O O Hf Hf O O O O O O O Hf O O O Hf Hf Hf O O O O O O O O Hf O O O Hf Hf Hf O Hf O Hf O O Hf O O O O Hf Hf Hf O O Hg O O O O O Al Hg Hg Al Hg Al O O O O Al O", "tags": "010111010010110100001001011111000111000000000101000011110111110111111000211212212211112222212211112211211212211121122121221121121222211211221221111111111111111111", "positions_angstrom": [[8.918, 8.432, 8.475], [4.034, 9.819, 12.706], [9.775, 1.052, 7.241], [8.002, 10.193, 10.208], [1.777, 8.76, 12.278], [5.688, 0.522, 11.147], [4.837, 8.443, 8.073], [8.574, 9.087, 18.848], [6.283, 1.078, 8.689], [0.777, 1.049, 6.654], [8.493, 5.949, 18.364], [5.702, 6.305, 5.644], [10.433, 8.799, 10.333], [4.782, 6.261, 9.97], [7.134, 6.383, 6.517], [2.831, 8.999, 13.474], [3.78, 4.45, 5.39], [2.109, 9.531, 5.529], [1.842, 8.138, 6.37], [5.511, 2.351, 8.043], [8.467, 4.827, 17.16], [2.535, 3.349, 7.343], [4.111, 5.93, 6.04], [8.737, 3.47, 10.575], [6.579, 3.515, 7.82], [3.287, 7.528, 13.956], [0.413, 1.536, 10.051], [6.761, 6.234, 12.577], [0.242, 5.609, 14.782], [8.846, 8.816, 10.011], [4.159, 5.885, 7.664], [8.142, 3.76, 7.542], [2.794, 3.078, 8.912], [0.505, 9.505, 11.659], [3.936, 5.07, 10.755], [2.91, 5.978, 13.604], [8.94, 2.442, 6.942], [2.239, 0.499, 6.227], [9.228, 8.556, 6.884], [8.087, 7.658, 6.115], [5.133, 6.892, 8.507], [8.111, 5.044, 6.517], [3.501, 2.99, 6.079], [4.367, 2.756, 9.112], [4.866, 2.257, 6.569], [10.209, 2.8, 10.727], [2.849, 6.98, 5.721], [9.351, 6.302, 14.18], [3.508, 9.333, 8.402], [3.264, 0.193, 7.508], [6.653, 6.576, 8.059], [2.259, 8.384, 7.939], [8.113, 7.755, 10.99], [3.377, 5.814, 12.071], [0.832, 0.525, 11.223], [4.714, 9.737, 11.238], [0.204, 7.961, 6.427], [2.714, 4.441, 9.839], [7.608, 2.279, 10.67], [7.053, 8.554, 13.424], [5.604, 8.387, 11.218], [7.234, 4.386, 14.415], [8.663, 4.085, 9.053], [6.935, 0.902, 10.179], [3.648, 9.697, 9.987], [1.321, 5.657, 13.54], [6.849, 7.719, 12.008], [1.817, 1.938, 9.397], [4.815, 3.817, 11.302], [9.102, 10.183, 6.632], [2.8, 1.732, 5.296], [9.939, 0.973, 8.861], [10.183, 8.312, 23.277], [4.706, 5.59, 20.034], [7.072, 6.7, 18.375], [6.683, 3.064, 23.28], [1.433, 5.55, 19.952], [1.436, 4.357, 23.651], [3.183, 1.589, 21.89], [5.152, 8.375, 19.34], [10.181, 9.563, 21.694], [3.183, 3.063, 23.277], [3.349, 4.083, 19.606], [9.968, 0.19, 19.252], [4.772, 0.241, 19.97], [5.067, 6.655, 18.302], [8.433, 1.918, 23.704], [3.183, 6.84, 21.892], [6.684, 6.839, 21.891], [8.431, 9.607, 23.652], [8.433, 5.727, 22.179], [9.84, 2.262, 18.847], [10.184, 6.841, 21.888], [1.432, 1.916, 23.702], [9.909, 2.815, 16.856], [7.89, 2.572, 16.336], [7.947, 8.916, 16.231], [0.109, 3.869, 19.735], [3.183, 8.313, 23.279], [4.933, 1.917, 23.703], [2.68, 7.697, 18.674], [0.519, 9.317, 18.026], [10.182, 1.59, 21.891], [5.654, 4.81, 16.769], [9.358, 0.563, 17.212], [4.934, 7.167, 23.704], [7.52, 0.565, 16.234], [6.682, 9.562, 21.695], [10.182, 4.314, 21.697], [3.057, 0.005, 17.697], [6.741, 9.655, 19.552], [8.903, 9.059, 14.357], [6.684, 8.312, 23.278], [4.618, 7.513, 16.556], [1.028, 6.33, 15.989], [4.929, 4.358, 23.652], [8.43, 4.359, 23.654], [1.436, 0.083, 20.07], [6.683, 1.59, 21.892], [4.656, 2.794, 19.019], [8.435, 7.166, 23.704], [4.933, 0.476, 22.179], [8.227, 0.552, 20.188], [1.785, 2.905, 19.922], [3.183, 4.313, 21.694], [1.361, 6.327, 17.983], [4.612, 1.323, 17.73], [1.432, 0.477, 22.176], [10.437, 8.949, 15.656], [4.933, 5.727, 22.179], [4.932, 9.607, 23.652], [8.432, 0.478, 22.178], [6.683, 4.312, 21.696], [2.429, 9.902, 14.732], [3.142, 9.468, 19.528], [1.431, 9.607, 23.65], [8.878, 5.294, 19.796], [0.909, 1.658, 16.141], [3.183, 9.561, 21.694], [10.183, 3.063, 23.28], [1.333, 10.266, 16.413], [1.432, 5.727, 22.179], [1.432, 7.167, 23.704], [6.423, 0.35, 17.99], [1.735, 2.84, 14.133], [9.75, 6.948, 17.905], [9.84, 9.454, 12.713], [3.744, 2.726, 16.509], [8.601, 4.455, 11.81], [8.329, 0.382, 14.446], [4.0, 4.44, 16.332], [4.001, 1.571, 14.403], [5.796, 7.994, 15.069], [7.16, 4.188, 16.192], [5.754, 3.931, 13.041], [9.43, 8.651, 17.308], [3.211, 5.211, 17.759], [0.469, 4.362, 17.801], [10.451, 4.0, 15.042], [3.647, 4.998, 14.668], [8.176, 5.356, 13.228], [5.517, 0.865, 15.745]]}, "structure_after_r2SCAN": {"cell_angstrom": [10.5, 10.5, 29.0], "elements": "O O Si O O O O O O O Si O O O Si Si O O Si Si O O Si Si O O Si O Si Si O Si Si Si Si Si O Si Si O Si O Si O O O O O Si O O O O O O Si O O O O O O O Si O O Si O O O O O Hf O O Hf O O O O O Hf Hf Hf O Hf O O O O Hf O O O Hf O O Hf Hf O O O O O O O Hf O O O Hf Hf Hf O O O O O O O O Hf O O O Hf Hf Hf O Hf O Hf O O Hf O O O O Hf Hf Hf O O Hg O O O O O Al Hg Hg Al Hg Al O O O O Al O", "tags": "010111010010110100001001011111000111000000000101000011110111110111111000211212212211112222212211112211211212211121122121221121121222211211221221111111111111111111", "positions_angstrom": [[8.918, 8.432, 8.475], [3.798, 10.07, 12.688], [9.775, 1.052, 7.241], [7.96, 10.243, 10.198], [1.559, 8.832, 12.361], [5.635, 0.56, 11.163], [4.837, 8.443, 8.073], [8.326, 9.366, 18.831], [6.283, 1.078, 8.689], [0.777, 1.049, 6.654], [8.146, 6.21, 18.249], [5.702, 6.305, 5.644], [10.259, 8.754, 10.47], [4.773, 6.243, 9.976], [7.134, 6.383, 6.517], [2.629, 9.188, 13.494], [3.78, 4.45, 5.39], [2.109, 9.531, 5.529], [1.842, 8.138, 6.37], [5.511, 2.351, 8.043], [8.176, 5.035, 17.081], [2.535, 3.349, 7.343], [4.111, 5.93, 6.04], [8.707, 3.505, 10.578], [6.579, 3.515, 7.82], [3.141, 7.712, 13.925], [0.388, 1.569, 10.044], [6.574, 6.233, 12.473], [-0.026, 5.994, 14.702], [8.721, 8.823, 9.999], [4.159, 5.885, 7.664], [8.142, 3.76, 7.542], [2.794, 3.078, 8.912], [0.318, 9.595, 11.707], [3.776, 5.16, 10.75], [2.62, 6.229, 13.465], [8.94, 2.442, 6.942], [2.239, 0.499, 6.227], [9.228, 8.556, 6.884], [8.087, 7.658, 6.115], [5.133, 6.892, 8.507], [8.111, 5.044, 6.517], [3.501, 2.99, 6.079], [4.367, 2.756, 9.112], [4.866, 2.257, 6.569], [10.163, 2.806, 10.751], [2.849, 6.98, 5.721], [9.071, 6.627, 14.076], [3.508, 9.333, 8.402], [3.264, 0.193, 7.508], [6.653, 6.576, 8.059], [2.259, 8.384, 7.939], [7.846, 7.804, 10.902], [3.127, 6.033, 11.953], [0.808, 0.53, 11.184], [4.574, 9.849, 11.251], [0.204, 7.961, 6.427], [2.653, 4.484, 9.766], [7.544, 2.336, 10.691], [6.875, 8.549, 13.384], [5.325, 8.427, 11.317], [7.185, 4.433, 14.275], [8.663, 4.085, 9.053], [6.894, 0.945, 10.196], [3.57, 9.767, 9.969], [1.018, 6.023, 13.422], [6.629, 7.737, 11.966], [1.806, 1.964, 9.42], [4.426, 3.844, 11.476], [9.102, 10.183, 6.632], [2.8, 1.732, 5.296], [9.939, 0.973, 8.861], [9.886, 8.756, 23.203], [4.393, 5.949, 19.942], [6.72, 6.96, 18.224], [6.385, 3.508, 23.206], [1.143, 5.912, 19.83], [1.138, 4.801, 23.577], [2.885, 2.033, 21.816], [4.89, 8.825, 19.284], [9.884, 10.007, 21.62], [2.885, 3.506, 23.203], [2.972, 4.5, 19.543], [9.733, 0.459, 19.25], [4.358, 0.712, 19.756], [4.692, 7.112, 18.323], [8.136, 2.362, 23.63], [2.885, 7.283, 21.818], [6.386, 7.282, 21.817], [8.134, 10.051, 23.578], [8.136, 6.17, 22.105], [9.617, 2.546, 18.748], [9.886, 7.285, 21.814], [1.134, 2.36, 23.628], [9.655, 3.19, 16.813], [7.714, 2.758, 16.274], [7.706, 9.175, 16.226], [-0.217, 4.2, 19.693], [2.886, 8.757, 23.205], [4.635, 2.36, 23.629], [2.542, 7.99, 18.587], [0.307, 9.435, 18.012], [9.885, 2.034, 21.817], [5.412, 4.928, 16.407], [9.33, 0.731, 17.12], [4.636, 7.61, 23.63], [7.311, 0.769, 16.228], [6.384, 10.006, 21.621], [9.884, 4.758, 21.623], [2.708, 0.323, 17.589], [6.556, 10.006, 19.524], [8.613, 9.258, 14.3], [6.387, 8.755, 23.204], [4.361, 7.677, 16.429], [0.787, 6.699, 15.888], [4.631, 4.801, 23.578], [8.132, 4.802, 23.58], [1.152, 0.465, 19.972], [6.386, 2.033, 21.818], [4.208, 3.274, 18.612], [8.138, 7.61, 23.63], [4.635, 0.92, 22.105], [7.982, 0.93, 20.094], [1.474, 3.284, 19.924], [2.885, 4.757, 21.62], [1.078, 6.712, 17.895], [4.355, 1.544, 17.764], [1.134, 0.921, 22.102], [10.172, 9.178, 15.587], [4.635, 6.171, 22.105], [4.634, 10.051, 23.578], [8.134, 0.922, 22.104], [6.385, 4.756, 21.622], [2.202, 10.169, 14.7], [2.812, 9.83, 19.463], [1.133, 10.051, 23.576], [8.556, 5.602, 19.684], [0.548, 1.956, 15.838], [2.885, 10.005, 21.62], [9.885, 3.506, 23.206], [0.936, 10.529, 16.381], [1.134, 6.171, 22.105], [1.134, 7.61, 23.63], [6.254, 0.764, 18.028], [1.634, 3.35, 14.583], [9.414, 7.186, 17.773], [9.647, 9.752, 12.744], [3.404, 2.915, 16.185], [8.57, 4.562, 11.753], [7.885, 0.535, 14.365], [3.739, 4.684, 16.267], [3.852, 1.505, 14.4], [5.644, 7.997, 15.013], [6.955, 4.345, 16.044], [5.649, 3.979, 13.013], [9.169, 8.896, 17.286], [2.896, 5.522, 17.614], [0.212, 4.691, 17.737], [10.154, 4.409, 15.012], [3.195, 5.107, 14.535], [8.059, 5.48, 13.124], [5.301, 1.019, 15.847]]}, "run_times": ["melt and quench of 2 cells with the learned potential PET-MAD, 64 runs (162 atoms): 2,296 to 6,358 s each on 4 vCPUs (AMD EPYC, Intel Xeon).", "r²SCAN relaxation, 126 runs (162 atoms): 115 to 1,462 s each on 16 vCPUs (AMD EPYC, Intel Xeon).", "HSE06 single point, 4 runs (162 atoms): 617 to 666 s each on 16 vCPUs (AMD EPYC)."]}